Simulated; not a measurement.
{"formula": "RbAg2CrCl8", "space_group": "P-1", "property": "band gap", "method": {"name": "HSE06, without phonons or spin–orbit coupling", "program": "dft", "known_error": "In our tests on 44 magnetic insulators of 3d metals, HSE06 missed the measured gap, mostly an edge of absorption, by 0.7 eV on average, and was usually too wide."}, "notes": ["Whether the gap is direct is judged in the zone of the magnetic cell, which is twice as large as the crystal's primitive cell and folds its bands.", "HSE06 can hold up moments and open a false gap in a compound that is really a metal, as many with one d electron or a mixed valence are.", "The remaining notes are on the crystal's structure and ground state.", "r²SCAN+U+rVV10 can choose the wrong magnetic order, or give one to a crystal that really has none."], "values": {"band_gap_eV": 1.4, "gap_type": "indirect, but nearly direct", "least_direct_gap_eV": 1.42, "sizes_of_the_largest_moments_within_atomic_spheres_μB": {"Cr": 2.77, "Ag": 0.41, "Cl": 0.23}}, "structure": {"cell": {"a": 6.199, "b": 6.424, "c": 8.181, "alpha": 72.77, "beta": 83.53, "gamma": 88.07}, "sites": [["Rb", "1a", 0, 0, 0], ["Ag", "2i", 0.4227, 0.4915, 0.2183], ["Cr", "1g", 0, 0.5, 0.5], ["Cl", "2i", 0.1121, 0.5119, 0.7634], ["Cl", "2i", 0.2579, 0.226, 0.4843], ["Cl", "2i", 0.2622, 0.7647, 0.3507], ["Cl", "2i", 0.4965, 0.2214, 0.0608]], "relaxed_in": "r²SCAN+U+rVV10 (U = 1 eV on Cr)", "starting_structure": "a calculated one from the Alexandria database"}, "ground_state": {"method": "r²SCAN+U+rVV10", "program": "dft", "energy_above_hull_meV_per_atom": 55, "band_gap_eV": 0.43, "magnetic_order": "antiferromagnetic"}, "run_times": {"this_property": ["HSE06 single point with band energies (24 atoms, 18 k-points, bands at 9 k-points, spin-polarised): 1.8 min on 32 vCPUs (Intel Xeon)."]}}